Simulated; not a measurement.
{"title": "First ligand exchange, on hydroxylated α-Al₂O₃(0001), with 15.3 bridging OH per nm²: Sn(OMe)₄ monomer binds at O–H and loses OMe as MeOH", "sort": "first ligand exchange", "process": "Steps of this sort occur in a precursor's half-cycle of atomic layer deposition. These molecules and this surface are one of many combinations that were calculated for comparison, and need not be a working process.", "equation": "O–H* + Sn(OMe)₄ → O–Sn(OMe)₃* + MeOH", "notation": "A star marks what is bound to the surface. OMe is methoxo. Sn(OMe)₄ arrives as a monomer. Such compounds can form dimers or chains, and the energies leave out what it takes to part those.", "surface": "hydroxylated α-Al₂O₃(0001), with 15.3 bridging OH per nm²", "molecules": ["Sn(OMe)₄, tetramethoxotin", "MeOH, methanol"], "series": [{"series": "on several surfaces: Sn(OMe)₄ monomer binds at X–H and loses OMe as MeOH", "what_changes": "the surface", "here": "hydroxylated α-Al₂O₃(0001), with 15.3 bridging OH per nm²"}, {"series": "on hydroxylated α-Al₂O₃(0001), with 15.3 bridging OH per nm²: M(OMe)₄ binds at O–H and loses OMe as MeOH", "what_changes": "the central atom M", "here": "Sn (monomer)"}, {"series": "on hydroxylated α-Al₂O₃(0001), with 15.3 bridging OH per nm²: SnL₄ binds at O–H and loses L as HL", "what_changes": "the ligand L", "here": "OMe (monomer)"}], "method": {"slab": "The slab was cut from the bulk crystal, with 4 Al–O₃–Al layers, of which the lowest is held. Each outer Al was replaced by three H. Its back is bare and relaxed. The cell has r²SCAN+rVV10's own lattice constants. For this record DFT relaxed all but the 35 held atoms of the slab's 154 (Al₄₉H₂₁O₈₄), in a periodic cell of 12.58 by 12.58 Å at 120° (1.37 nm²) that is 25 Å high. Any DFT that went into making the slab beforehand, as for its lattice constants, was done in our DFT code, another plane-wave PAW code.", "dft": "Plane-wave PAW DFT in VASP 6.6.1, with a cutoff of 500 eV, the Γ point alone, Gaussian smearing of 0.01 eV and a dipole correction. Each gas is one molecule in a box, at the same cutoff. The PAW datasets are VASP's Al, C_GW_new, H_GW, O_GW_new and Sn_d, whose projectors are applied in real space on slabs. Structures were converged on r²SCAN+rVV10's own forces, to 0.03 eV/Å unless a doubt says otherwise, by our optimiser, in which a learned potential only chooses the next point. Each energy is then a single point from a fresh start, with its total moment held at a whole number. Where a closed shell on a slab had orbitals that polarise easily, or a narrow gap, a start with opposed moments was tried too, and a triplet if that won, if the gap was narrow or, in r²SCAN+rVV10, if one atom had filled and empty levels close together. A molecule with a small gap was tried at other total moments. Other methods began from r²SCAN+rVV10's moments, and on a slab kept an open shell's total. The lowest state is given, and that search can miss a lower one. The values in HSE06-D3(BJ), rev-vdW-DF2 and RPBE are such single points on r²SCAN+rVV10's structures, and not those methods' own minima or saddles. RPBE has no dispersion term, so can put a state that dispersion binds, as it does a large adsorbed molecule, far too high. Short launches in RPBE start each run, seed its spins, and print the charges of r²SCAN+rVV10's orbitals, which they then hold still. Their energies and forces, of which VASP can warn, aren't used.", "search": "Paths were searched with the potential PET-MAD (PET-MAD-S 1.6, learned from r²SCAN without spin), with D3(BJ) added. From 28 choices of reacting atoms it relaxed 221 poses with the bonds half made, tried to climb from 32 of them to saddles, and drove the bonds from 20 other starts, and found 26 paths, repeats included. The choices were of these sorts: at an OH bonded to two Al, with that group's own hydrogen; at an OH bonded to two Al, with the proton of a neighbour, an OH bonded to two Al; at an OH bonded to two Al, with that group's own hydrogen, from a start that also touches an OH bonded to two Al. A second learned potential made 192 further searches for saddles and relaxed 200 poses of the adsorbed gas. The path that is given began as the second potential's proposal. 9 of the lowest paths were then tried in DFT. The record gives one that runs downhill from the gas if there is one, and otherwise the lowest, preferring those without side reactions. Each saddle has a negative curvature in DFT, and was followed down on both sides. A lower path, or another reaction altogether, may exist. Any barrier between the gas and the path's start wasn't searched for in DFT.", "zero_point_terms": "They are harmonic, from the vibrations of 17 atoms at and around the reacting bonds, with all the others held. Each is for r²SCAN+rVV10's own states, and needn't suit a method whose value is between others. None is given for a value whose free molecule isn't wholly among those atoms. DFT's are from central differences of 0.03 Å, which soften the turning of an X–H, so that a free H₂'s or HF's reads up to about 200i cm⁻¹. "}, "known_errors": ["This sort of step missed our check against measurements. Against 4 measured apparent activation energies, of silanes with silica's OH and of water with Al–CH₃, with zero-point terms added, r²SCAN+rVV10 was off by 0.27 eV on average (31% of their mean size), and too low in 2. On the same structures the error was 0.26 eV (30%) in HSE06-D3(BJ), 0.28 eV (33%) in rev-vdW-DF2, 0.48 eV (56%) in RPBE. Of 5 differences over 0.3 eV between those cases, r²SCAN+rVV10 had the right sign in 3, and was off by 0.45 eV (55%) on average. One reference was measured in supercritical CO₂, and one is our slope through two measured rates. No barrier of a metal precursor, or on a nitride, was checked. As a rough test of energies, one molecule's ligand exchanges in r²SCAN+rVV10 released this share of a whole cycle's measured heat, which includes the film's condensation: 72% for Al₂O₃. These checks, and any counts of repeated searches, are from calculations in our DFT code, another code. On our DFT code's structures for 81 cases, VASP's barriers and energies differed from that code's by a mean 0.016 eV in r²SCAN+rVV10 (1.4% of their mean size), by 0.009 eV or less in HSE06-D3(BJ) and RPBE (under 1%), and by 0.031 eV in rev-vdW-DF2 (3%). In the 38 quickest of 64 cases that were repeated whole, r²SCAN+rVV10's values differed by a median 0.013 eV (1%). But three of those searches ended with another path or site, and had values up to fourfold, or 1.5 eV, apart.", "In 97 random steps of this kind, searched with one potential, a second search with twice the tries found a path more than 0.1 eV lower, or one with no barrier, in 16, where barriers averaged 0.9 eV. Three slower ones hadn't ended, and neither search can find a mechanism that wasn't among its routes.", "In our DFT code, a finer k-mesh moved barriers and reaction energies by under 0.01 eV on average (under 1%), and by 0.17 eV at most.", "Energies are electronic ones, extrapolated to no smearing, with no zero-point, thermal or entropy terms and no spin–orbit coupling. They hold for this slab and coverage, and the slab's size wasn't varied for this case."], "doubts": ["Some of these results are doubtful; see the notes after them."], "reacting_bonds": {"site_and_mechanism": "at an OH bonded to two Al, with the proton of a neighbour, an OH bonded to two Al", "bonds_to_form": ["H144–O162", "Sn155–O128"], "bonds_to_break": ["O124–H144"], "pairs_that_the_search_drew_together": ["H151–O124"], "bonds_free_to_break_or_stay": ["Sn155–O162", "O128–H151"]}, "outcome": "One saddle was found on the path. The path's largest rise is from the path's start to the products apart.", "values": [{"quantity": "barrier", "definition": "The energy of the saddle less that of the path's start.", "eV": {"r²SCAN+rVV10": 0.31, "HSE06-D3(BJ)": 0.35, "rev-vdW-DF2": 0.23, "RPBE": 0.33}, "agreement": "The slab's 3 methods with dispersion span 0.12 eV, or 39% of r²SCAN+rVV10's value.", "zero_point_term_to_add_eV": {"r²SCAN+rVV10": -0.11}}, {"quantity": "saddle's energy from the gas", "definition": "The energy of the saddle less that of the reactants apart. It's negative where the saddle lies below the gas's level.", "eV": {"r²SCAN+rVV10": -1.79, "HSE06-D3(BJ)": -1.73, "rev-vdW-DF2": -1.65, "RPBE": 0.3}, "agreement": "The slab's 3 methods with dispersion agree on the sign, and span 0.14 eV, or 8% of r²SCAN+rVV10's value. RPBE, without dispersion, has the opposite sign to r²SCAN+rVV10."}, {"quantity": "reverse barrier", "definition": "The energy of the saddle less that of the path's end.", "eV": {"r²SCAN+rVV10": 0.31, "HSE06-D3(BJ)": 0.32, "rev-vdW-DF2": 0.21, "RPBE": 0.21}, "agreement": "The slab's 3 methods with dispersion span 0.11 eV, or 35% of r²SCAN+rVV10's value.", "zero_point_term_to_add_eV": {"r²SCAN+rVV10": -0.12}}, {"quantity": "largest rise", "definition": "Each method's own largest rise from one state to a later one, between the reactants and the products, among the states that it calculated. In r²SCAN+rVV10 it's from the path's start to the products apart.", "eV": {"r²SCAN+rVV10": 0.8, "HSE06-D3(BJ)": 0.68, "rev-vdW-DF2": 0.81, "RPBE": 0.33}, "agreement": "The slab's 3 methods with dispersion span 0.13 eV, or 16% of r²SCAN+rVV10's value.", "zero_point_term_to_add_eV": {"r²SCAN+rVV10": -0.03}}, {"quantity": "adsorption energy", "definition": "The energy of the path's start less that of the reactants apart. It's negative where the gas binds, before it reacts. Only places near the reacting sites were searched.", "eV": {"r²SCAN+rVV10": -2.1, "HSE06-D3(BJ)": -2.07, "rev-vdW-DF2": -1.88, "RPBE": -0.02}, "agreement": "The slab's 3 methods with dispersion agree on the sign, and span 0.22 eV, or 10% of r²SCAN+rVV10's value."}, {"quantity": "reaction energy", "definition": "The energy of the products apart less that of the reactants apart. It's negative where the step releases energy. The surface after was relaxed from this path's end, and may not be in its lowest form.", "eV": {"r²SCAN+rVV10": -1.3, "HSE06-D3(BJ)": -1.4, "rev-vdW-DF2": -1.08, "RPBE": 0.07}, "agreement": "The slab's 3 methods with dispersion agree on the sign, and span 0.32 eV, or 25% of r²SCAN+rVV10's value. RPBE, without dispersion, has the opposite sign to r²SCAN+rVV10."}, {"quantity": "reaction energy to the lowest product found", "definition": "The same equation's energy, to the lowest product of a separate search over sites and conformers, which a learned potential proposed and DFT relaxed. No path to that product was calculated. This case's series take this value. Its route or site, before it relaxed: at an OH bonded to two Al, with that group's own hydrogen. In it O128 is bonded to Al109, Al100 and Sn155; Sn155 is bonded to O128, O167, O172, O157, O124 and O116.", "eV": {"r²SCAN+rVV10": -1.97, "HSE06-D3(BJ)": -2.03, "rev-vdW-DF2": -1.69, "RPBE": -0.32}, "agreement": "The slab's 3 methods with dispersion agree on the sign, and span 0.34 eV, or 17% of r²SCAN+rVV10's value. RPBE, without dispersion, has the same sign as r²SCAN+rVV10."}, {"quantity": "reaction energy before anything leaves", "definition": "The energy of the path's end less that of the reactants apart.", "eV": {"r²SCAN+rVV10": -2.1, "HSE06-D3(BJ)": -2.05, "rev-vdW-DF2": -1.86, "RPBE": 0.09}, "agreement": "The slab's 3 methods with dispersion agree on the sign, and span 0.24 eV, or 11% of r²SCAN+rVV10's value. RPBE, without dispersion, has the opposite sign to r²SCAN+rVV10."}, {"quantity": "desorption energy of what leaves", "definition": "The energy of the products apart less that of the path's end. It includes the surface's relaxation afterwards, and no barrier to it was searched for.", "eV": {"r²SCAN+rVV10": 0.8, "HSE06-D3(BJ)": 0.65, "rev-vdW-DF2": 0.78, "RPBE": -0.02}, "agreement": "The slab's 3 methods with dispersion agree on the sign, and span 0.15 eV, or 19% of r²SCAN+rVV10's value.", "zero_point_term_to_add_eV": {"r²SCAN+rVV10": -0.03}}], "rate_constants": {"about": "log₁₀ of rates in s⁻¹ over one saddle at one site, by harmonic transition-state theory. Each takes its method's energies, and r²SCAN+rVV10's quantum vibrations of the atoms that the zero-point terms cover, with those under 50 cm⁻¹ raised to that. The spread is that of the methods with dispersion. It isn't the whole error, since tunnelling, other paths, anharmonic motion and the other atoms' entropy are left out. None is given where a barrier is too low for the theory, or from a molecule that the method binds by under 3kT. They haven't been checked against measurements, and aren't rates of growth or etching.", "tables": [{"of": "From the path's start over the saddle. The molecule can desorb instead, so this doesn't rank gases by how readily they react. The products lie above this saddle, so the whole step can be far slower.", "rates": [{"celsius": 100, "log10_per_second": {"r²SCAN+rVV10": 10.1, "HSE06-D3(BJ)": 9.6, "rev-vdW-DF2": 11.1, "RPBE": null}, "spread_in_decades": 1.5}, {"celsius": 200, "log10_per_second": {"r²SCAN+rVV10": 10.7, "HSE06-D3(BJ)": 10.3, "rev-vdW-DF2": 11.5, "RPBE": null}, "spread_in_decades": 1.2}, {"celsius": 300, "log10_per_second": {"r²SCAN+rVV10": 11.1, "HSE06-D3(BJ)": 10.8, "rev-vdW-DF2": 11.8, "RPBE": null}, "spread_in_decades": 1.0}, {"celsius": 400, "log10_per_second": {"r²SCAN+rVV10": 11.3, "HSE06-D3(BJ)": 11.1, "rev-vdW-DF2": 11.9, "RPBE": null}, "spread_in_decades": 0.8}]}, {"of": "Backwards from the path's end over the saddle. The molecule can desorb instead, so this doesn't rank gases by how readily they react.", "rates": [{"celsius": 100, "log10_per_second": {"r²SCAN+rVV10": 10.4, "HSE06-D3(BJ)": 10.2, "rev-vdW-DF2": 11.8, "RPBE": null}, "spread_in_decades": 1.6}, {"celsius": 200, "log10_per_second": {"r²SCAN+rVV10": 11.0, "HSE06-D3(BJ)": 10.9, "rev-vdW-DF2": null, "RPBE": null}}, {"celsius": 300, "log10_per_second": {"r²SCAN+rVV10": 11.4, "HSE06-D3(BJ)": 11.3, "rev-vdW-DF2": null, "RPBE": null}}, {"celsius": 400, "log10_per_second": {"r²SCAN+rVV10": 11.7, "HSE06-D3(BJ)": 11.6, "rev-vdW-DF2": null, "RPBE": null}}]}]}, "notes": ["HSE06-D3(BJ)'s exact exchange is on VASP's coarser grid (PRECFOCK = Fast). "], "states": {"about": "All of these are r²SCAN+rVV10's, unless a key names another method. An atom's number is its place in the cell, and a bonded neighbour is any atom within about 1.3 times the sum of the covalent radii, which at a saddle can be a mere contact. Energies count from the surface before the step, with any arriving gas far away. An imaginary wavenumber is from DFT's curvature along a direction that the optimiser's model gave, so its size is roughly a lower limit. Stiff vibrations are the harmonic ones above 1300 cm⁻¹, of the atoms around the reacting bonds alone. A slab's gap and edges are those of the whole thin slab at its k-points, surface states and underside included, so they aren't the material's own. Where a molecule has no bound empty level, its LUMO is a state of its box. The dipole is the whole cell's, and is positive where its positive end is on top. Bader's charges are from VASP's smooth valence density, in basins that critic2 found, and in tests lay up to 0.23 e from those of our DFT code (about 6% of Si's, and 10% of H's). ", "in_order": [{"state": "the surface before the step", "is": "a minimum", "lengths_Å": {"O124–H144": 0.96, "H151–O124": 2.08, "O128–H151": 0.97}, "stiff_vibrations_per_cm": [3583, 3870], "bonded_neighbours_Å": {"O124": "H144 0.96, Al110 1.82, Al103 1.93", "O128": "H151 0.97, Al109 1.82, Al100 1.92", "H144": "O124 0.96", "H151": "O128 0.97"}, "bader_charges_e": {"O124": -1.47, "O128": -1.53, "H144": 0.63, "H151": 0.68}, "gap_eV": {"r²SCAN+rVV10": 4.97, "HSE06-D3(BJ)": 5.65}, "band_edges_from_the_vacuum_eV": {"r²SCAN+rVV10": {"highest_filled": -5.57, "lowest_empty": -0.6}, "HSE06-D3(BJ)": {"highest_filled": -6.32, "lowest_empty": -0.67}}, "dipole_e_Å": 0.85}, {"state": "the arriving gas", "is": "a molecule of SnC₄H₁₂O₄", "lengths_Å": {"Sn155–O162": 1.96}, "stiff_vibrations_per_cm": [1465, 1486, 1492, 2983, 3047, 3081], "bonded_neighbours_Å": {"Sn155": "O157 1.96, O167 1.96, O172 1.96, O162 1.96", "O162": "C161 1.43, Sn155 1.96"}, "bader_charges_e": {"Sn155": 2.38, "O162": -1.16}, "homo_lumo_gap_eV": {"r²SCAN+rVV10": 4.44, "HSE06-D3(BJ)": 5.65}}, {"state": "the path's start", "is": "a minimum", "energy_eV": -2.1, "lengths_Å": {"H144–O162": 2.13, "Sn155–O128": 2.09, "O124–H144": 0.96, "H151–O124": 2.04, "Sn155–O162": 2.0, "O128–H151": 1.0}, "stiff_vibrations_per_cm": [1459, 1481, 1497, 2974, 3041, 3054, 3216, 3747], "bonded_neighbours_Å": {"O124": "H144 0.96, Al110 1.81, Al103 1.91", "O128": "H151 1.00, Al109 1.92, Al100 2.23, Sn155 2.09", "H144": "O124 0.96", "H151": "O128 1.00", "Sn155": "O172 1.99, O162 2.00, O157 2.04, O167 2.04, O128 2.09", "O162": "C161 1.42, Sn155 2.00"}, "bader_charges_e": {"O124": -1.5, "O128": -1.44, "H144": 0.67, "H151": 0.69, "Sn155": 2.46, "O162": -1.18, "sum over the atoms from the gas": -0.09}, "gap_eV": {"r²SCAN+rVV10": 4.06, "HSE06-D3(BJ)": 5.19}, "dipole_e_Å": 0.7}, {"state": "the saddle", "is": "a saddle", "energy_eV": -1.79, "lengths_Å": {"H144–O162": 1.79, "Sn155–O128": 2.04, "O124–H144": 0.99, "H151–O124": 1.24, "Sn155–O162": 2.03, "O128–H151": 1.27}, "angles_deg": {"O124–H144–O162": 149, "Sn155–O162–H144": 100, "O162–Sn155–O128": 101, "H151–O128–Sn155": 99}, "imaginary_wavenumber_per_cm": 947, "bonded_neighbours_Å": {"O124": "H144 0.99, H151 1.24, Al110 1.88, Al103 2.10", "O128": "Al109 1.91, Al100 2.09, Sn155 2.04", "H144": "O124 0.99", "H151": "O124 1.24", "Sn155": "O172 2.00, O162 2.03, O157 2.04, O128 2.04, O167 2.05", "O162": "C161 1.42, Sn155 2.03"}, "bader_charges_e": {"O124": -1.46, "O128": -1.43, "H144": 0.69, "H151": 0.64, "Sn155": 2.46, "O162": -1.19}, "gap_eV": {"r²SCAN+rVV10": 4.22, "HSE06-D3(BJ)": 5.36}, "dipole_e_Å": 0.65}, {"state": "the path's end", "is": "a minimum", "energy_eV": -2.1, "lengths_Å": {"H144–O162": 1.06, "Sn155–O128": 1.95, "O124–H144": 1.41, "H151–O124": 0.98, "Sn155–O162": 2.2, "O128–H151": 2.17}, "bonded_neighbours_Å": {"O124": "H151 0.98, Al110 1.86, Al103 1.97", "O128": "Al109 1.83, Al100 1.96, Sn155 1.95", "H144": "O162 1.06", "H151": "O124 0.98", "Sn155": "O128 1.95, O172 2.00, O157 2.02, O167 2.02, O162 2.20", "O162": "H144 1.06, C161 1.44, Sn155 2.20"}, "bader_charges_e": {"O124": -1.47, "O128": -1.45, "H144": 0.68, "H151": 0.68, "Sn155": 2.46, "O162": -1.23}, "gap_eV": {"r²SCAN+rVV10": 3.86, "HSE06-D3(BJ)": 4.98}, "dipole_e_Å": 0.91}, {"state": "the surface after the step", "is": "a minimum", "lengths_Å": {"Sn155–O128": 2.0, "H151–O124": 0.97, "O128–H151": 2.25}, "stiff_vibrations_per_cm": [3642], "bonded_neighbours_Å": {"O124": "H151 0.97, Al110 1.80, Al103 1.89", "O128": "Al109 1.81, Al100 1.88, Sn155 2.00", "H151": "O124 0.97", "Sn155": "O172 1.99, O128 2.00, O157 2.01, O167 2.02, O113 2.25, O121 2.29"}, "bader_charges_e": {"O124": -1.52, "O128": -1.48, "H151": 0.68, "Sn155": 2.51}, "gap_eV": {"r²SCAN+rVV10": 5.09, "HSE06-D3(BJ)": 6.02}, "band_edges_from_the_vacuum_eV": {"r²SCAN+rVV10": {"highest_filled": -6.15, "lowest_empty": -1.06}, "HSE06-D3(BJ)": {"highest_filled": -6.94, "lowest_empty": -0.92}}, "dipole_e_Å": 0.39, "other_bonds_since_the_reactants": "O113–Sn155 and O121–Sn155 formed"}, {"state": "the leaving gas", "is": "a molecule of CH₄O", "lengths_Å": {"H144–O162": 0.96}, "stiff_vibrations_per_cm": [1368, 1466, 1488, 1501, 2982, 3037, 3104, 3794], "bonded_neighbours_Å": {"H144": "O162 0.96", "O162": "H144 0.96, C161 1.42"}, "bader_charges_e": {"H144": 0.61, "O162": -1.17}, "homo_lumo_gap_eV": {"r²SCAN+rVV10": 6.38, "HSE06-D3(BJ)": 7.04}}]}, "structures": {"about": "Positions in Å of the reacting groups and the atoms that hold them, with the vacuum along +z. The slab is periodic in its plane, so two bonded atoms may be printed a cell apart. The minima and saddles are r²SCAN+rVV10's.", "the path's start": "Al100 1.73 5.21 11.33; Al103 5.39 8.29 11.40; Al109 3.61 3.08 11.68; Al110 2.68 7.79 11.73; O124 4.22 7.31 12.55; O128 3.35 4.66 12.75; H144 4.29 7.40 13.51; H151 4.10 5.27 12.54; Sn155 3.41 4.62 14.84; C156 5.76 2.97 15.90; O157 5.30 3.86 14.90; H158 5.77 3.44 16.90; H159 6.79 2.68 15.64; H160 5.14 2.07 15.96; C161 5.38 6.69 15.79; O162 4.04 6.43 15.39; H163 6.06 6.77 14.92; H164 5.78 5.92 16.46; H165 5.38 7.65 16.32; C166 1.01 6.16 15.96; O167 1.52 5.39 14.88; H168 0.87 5.55 16.86; H169 1.68 6.99 16.21; H170 0.04 6.56 15.67; C171 1.43 2.53 15.73; O172 2.79 2.82 15.46; H173 0.81 2.54 14.82; H174 0.98 3.22 16.45; H175 1.39 1.52 16.16", "the saddle": "Al100 1.74 5.20 11.37; Al103 5.42 8.27 11.35; Al109 3.61 3.16 11.70; Al110 2.64 7.80 11.70; O124 4.16 7.11 12.56; O128 3.32 4.78 12.67; H144 4.23 7.22 13.54; H151 3.91 5.90 12.52; Sn155 3.39 4.67 14.71; C156 5.73 3.05 15.93; O157 5.28 3.94 14.91; H158 5.86 3.58 16.88; H159 6.70 2.65 15.62; H160 5.02 2.23 16.08; C161 5.35 6.74 15.77; O162 4.08 6.52 15.18; H163 6.15 6.73 15.02; H164 5.59 6.01 16.54; H165 5.33 7.74 16.23; C166 1.11 6.21 16.04; O167 1.52 5.47 14.90; H168 1.05 5.57 16.93; H169 1.80 7.04 16.25; H170 0.12 6.61 15.84; C171 1.42 2.60 15.68; O172 2.77 2.88 15.37; H173 0.78 2.61 14.79; H174 1.00 3.29 16.42; H175 1.39 1.59 16.12", "the path's end": "Al100 1.77 5.18 11.42; Al103 5.41 8.31 11.37; Al109 3.58 3.12 11.70; Al110 2.67 7.79 11.70; O124 4.24 7.29 12.58; O128 3.19 4.62 12.66; H144 4.11 7.04 13.97; H151 4.46 6.36 12.40; Sn155 3.29 4.57 14.61; C156 5.57 3.04 15.94; O157 5.20 4.07 15.02; H158 5.20 3.24 16.95; H159 6.66 3.00 15.95; H160 5.18 2.06 15.63; C161 5.28 6.93 15.62; O162 4.06 6.60 14.94; H163 6.11 6.96 14.90; H164 5.47 6.19 16.38; H165 5.16 7.92 16.08; C166 1.25 6.07 16.26; O167 1.53 5.49 15.00; H168 1.34 5.33 17.08; H169 1.92 6.91 16.48; H170 0.22 6.43 16.25; C171 1.37 2.51 15.66; O172 2.73 2.83 15.43; H173 0.78 2.51 14.74; H174 0.89 3.19 16.38; H175 1.34 1.50 16.09"}, "notes_on_the_results": {"doubts": ["This path's product lies 0.7 eV above the lowest that was found in r²SCAN+rVV10, so the rise to it is this path's alone, and the step's may be far lower."]}, "run_times": ["search for the step's paths with the learned potential PET-MAD and D3(BJ) (175 atoms): 9,272 s on 16 vCPUs (AMD EPYC).", "first guesses at the step's saddles with the learned potential PET-MAD and D3(BJ) (175 atoms): 903 s on 16 vCPUs (AMD EPYC).", "searches for saddles and their ends with a learned potential, and not DFT, 3 runs (175 atoms): 33 to 776 s each on one shared H100.", "turning groups about their bonds, with no energies: 3 s on 4 vCPUs (Intel Xeon).", "relaxations with a learned potential, and not DFT, 2 runs (169 to 175 atoms): 70 to 71 s each on one shared H100.", "checks of the proposed structures with the learned potential PET-MAD and D3(BJ), 2 runs (175 atoms): 62 to 516 s each on 8 vCPUs (Intel Xeon).", "r²SCAN+rVV10 relaxation in VASP, with the learned potential PET-MAD choosing the steps, 10 runs (154 to 175 atoms): 369 to 1,367 s each on 32 vCPUs (AMD EPYC, Intel Xeon).", "r²SCAN+rVV10 single point in VASP, after a rough start in RPBE, 13 runs (154 to 175 atoms): 252 to 547 s each on 32 vCPUs (AMD EPYC, Intel Xeon).", "r²SCAN+rVV10 relaxation of a molecule in VASP, with the learned potential PET-MAD choosing the steps, 3 runs (6 to 21 atoms): 65 to 3,668 s each on 8 vCPUs (AMD EPYC, Intel Xeon).", "r²SCAN+rVV10 single point of a molecule in VASP, after a rough start in RPBE, 3 runs (6 to 21 atoms): 89 to 192 s each on 8 vCPUs (AMD EPYC, Intel Xeon).", "r²SCAN+rVV10 search for saddles and their ends in VASP, with the learned potential PET-MAD choosing the steps (175 atoms): 16,523 s on 32 vCPUs (AMD EPYC).", "search for the lowest product with the learned potential PET-MAD and D3(BJ) (175 atoms): 1,095 s on 16 vCPUs (AMD EPYC).", "rev-vdW-DF2 single point in VASP, after a rough start in RPBE, 6 runs (154 to 175 atoms): 307 to 625 s each on 16 vCPUs (AMD EPYC, Intel Xeon).", "RPBE single point in VASP, after a rough start in RPBE, 6 runs (154 to 175 atoms): 186 to 531 s each on 16 vCPUs (AMD EPYC, Intel Xeon).", "HSE06-D3(BJ) single point in VASP, after a rough start in RPBE, 6 runs (154 to 175 atoms): 618 to 1,355 s each on 32 vCPUs (AMD EPYC, Intel Xeon).", "rev-vdW-DF2 single point of a molecule in VASP, after a rough start in RPBE, 2 runs (6 to 21 atoms): 28 to 4,203 s each on 8 vCPUs (AMD EPYC, Intel Xeon).", "RPBE single point of a molecule in VASP, after a rough start in RPBE, 2 runs (6 to 21 atoms): 24 to 1,904 s each on 8 vCPUs (AMD EPYC).", "HSE06-D3(BJ) single point of a molecule in VASP, after a rough start in RPBE, 2 runs (6 to 21 atoms): 32 to 131 s each on 8 vCPUs (AMD EPYC).", "r²SCAN+rVV10 force constants by finite differences in VASP, 5 runs (154 to 175 atoms): 7,627 to 14,457 s each on 32 vCPUs (AMD EPYC, Intel Xeon).", "r²SCAN+rVV10 force constants by finite differences in VASP, 2 runs (6 to 21 atoms): 934 to 6,346 s each on 8 vCPUs (AMD EPYC)."]}